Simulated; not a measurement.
{"formula": "SrAuO2", "space_group": "C2/m", "property": "phonon spectrum", "method": {"name": "harmonic phonons by finite displacements in r²SCAN", "program": "The DFT code for the forces and phonopy 4.13 for the interpolation, with our own scripts for the force constants and sums", "known_error": "In our tests of r²SCAN on insulators without moments, the highest optical frequency at Γ, without any longitudinal shift, was typically 1.3% from the measured one (91 crystals) and the entropy at 298 K 1.2% (62), with nine in ten within about 6 and 4%, but one soft polar mode was 30% too low."}, "notes": ["The force constants are from frozen waves at 6 distinct wavevectors, on a superlattice that is at least 7 Å across.", "The LO–TO splitting is from Born charges and ε∞ found by perturbation theory with r²SCAN.", "The optical frequencies at Γ are without the shift of the longitudinal modes.", "On a superlattice under 10 Å across the displacements may be off by 5% or more, since it has few of the long waves on which they rest.", "The sums over the modes are given whether or not the crystal survives to each temperature, and leave out anharmonicity and thermal expansion.", "An instability between the calculated wavevectors could be missed, as could a weak one to a uniform strain.", "The Debye temperature is that of a Debye spectrum with the same mean frequency, and can lie far from the usual one, which rests on the sound waves.", "The dispersion's lines are in the reciprocal axes of the conventional cell, and run from Γ up to the wave that doubles the primitive cell. A point with * is interpolated, which is least sure for the lowest branches, and can make a real mode imaginary. At ζ = 0 the longitudinal modes have their shift for that direction. On a superlattice under 10 Å across, a low mode with * can be off by half or more, as one was in our test of HfVGe.", "Wavevectors q are in the reciprocal axes of the conventional cell. After ≡ comes the shortest equivalent one.", "The values leave out spin–orbit coupling.", "The remaining notes are on the crystal's structure and ground state.", "In our tests on compounds of Rh, Ir, Pd, Pt or Au with oxygen or a halogen, the gap in r²SCAN was typically 30 to 50% narrower than HSE06's, which may itself be too wide."], "structure": {"cell": {"a": 7.088, "b": 9.851, "c": 3.624, "beta": 89.94}, "sites": [["Sr", "4e", 0.25, 0.25, 0], ["Au", "2c", 0, 0, 0.5], ["Au", "2d", 0, 0.5, 0.5], ["O", "4h", 0, 0.2058, 0.5], ["O", "4i", 0.2508, 0, 0.7725]], "relaxed_in": "r²SCAN", "starting_structure": "a calculated one from the Materials Project"}, "values": {"has_imaginary_modes": false, "highest_frequency_cm-1": 642, "optical_frequencies_at_gamma_cm-1": [61, 90, 90, 94, 101, 115, 125, 177, 191, 251, 277, 299, 338, 340, 366, 406, 471, 502, 514, 575, 588], "highest_longitudinal_frequency_at_gamma_cm-1": 642, "frequencies_at_zone_boundary_cm-1": {"q = (1/2, 1/2, 0)": [41, 57, 66, 68, 80, 97, 101, 119, 120, 132, 152, 162, 259, 271, 314, 329, 379, 385, 417, 423, 513, 533, 598, 622], "q = (1, 0, 0) ≡ (0, 1, 0)": [44, 47, 49, 55, 84, 93, 100, 101, 110, 165, 166, 203, 227, 240, 323, 331, 360, 364, 412, 479, 525, 527, 576, 588], "q = (1/2, 1/2, 1/2)": [47, 71, 77, 92, 98, 100, 106, 116, 138, 140, 176, 179, 264, 298, 324, 344, 366, 374, 422, 426, 512, 521, 581, 591], "q = (1, 0, 1/2)": [48, 54, 57, 85, 89, 96, 106, 112, 134, 164, 182, 186, 253, 311, 318, 337, 355, 380, 390, 479, 502, 519, 571, 575], "q = (0, 0, 1/2)": [57, 67, 69, 69, 88, 103, 111, 117, 156, 157, 162, 205, 230, 264, 337, 351, 363, 385, 403, 485, 506, 510, 572, 574]}, "dispersion_cm-1": {"(ζ, 0, 0)": {"ζ = 0": [0, 0, 0, 62, 89, 91, 101, 108, 116, 125, 180, 191, 251, 277, 303, 338, 359, 366, 406, 471, 502, 514, 588, 642], "ζ = 1/4*": [18, 26, 48, 64, 87, 90, 97, 114, 119, 121, 172, 179, 260, 273, 308, 332, 364, 386, 401, 454, 511, 517, 592, 639], "ζ = 1/2*": [36, 43, 60, 78, 88, 91, 100, 109, 113, 138, 150, 171, 258, 268, 318, 324, 385, 386, 413, 426, 520, 524, 595, 626], "ζ = 3/4*": [44, 50, 66, 68, 84, 89, 90, 100, 125, 148, 157, 193, 241, 249, 324, 327, 370, 375, 405, 463, 522, 527, 585, 603], "ζ = 1": [44, 47, 49, 55, 84, 93, 100, 101, 110, 165, 166, 203, 227, 240, 323, 331, 360, 364, 412, 479, 525, 527, 576, 588]}, "(0, ζ, 0)": {"ζ = 0": [0, 0, 0, 61, 90, 92, 94, 101, 115, 149, 177, 205, 251, 277, 299, 340, 346, 366, 406, 471, 514, 575, 582, 588], "ζ = 1/4*": [12, 19, 39, 61, 88, 92, 92, 101, 114, 152, 175, 204, 248, 268, 307, 339, 347, 367, 406, 472, 513, 575, 576, 589], "ζ = 1/2*": [23, 33, 60, 70, 78, 92, 95, 102, 109, 159, 170, 202, 239, 255, 317, 335, 350, 368, 407, 475, 512, 561, 575, 589], "ζ = 3/4*": [35, 43, 55, 64, 82, 93, 98, 104, 107, 164, 166, 202, 231, 244, 323, 331, 356, 367, 410, 478, 515, 543, 576, 588], "ζ = 1": [44, 47, 49, 55, 84, 93, 100, 101, 110, 165, 166, 203, 227, 240, 323, 331, 360, 364, 412, 479, 525, 527, 576, 588]}, "(0, 0, ζ)": {"ζ = 0": [0, 0, 0, 71, 89, 90, 94, 101, 125, 134, 179, 191, 251, 277, 327, 338, 359, 366, 406, 501, 502, 514, 575, 588], "ζ = 1/8*": [18, 25, 40, 79, 92, 94, 97, 104, 125, 142, 177, 187, 248, 276, 331, 340, 360, 374, 398, 499, 503, 514, 575, 586], "ζ = 1/4*": [36, 44, 59, 88, 94, 96, 100, 113, 134, 161, 177, 178, 240, 272, 339, 343, 367, 379, 389, 493, 504, 513, 573, 581], "ζ = 3/8*": [52, 54, 67, 83, 88, 101, 108, 116, 150, 160, 166, 195, 233, 267, 341, 347, 365, 378, 400, 487, 505, 511, 572, 576], "ζ = 1/2": [57, 67, 69, 69, 88, 103, 111, 117, 156, 157, 162, 205, 230, 264, 337, 351, 363, 385, 403, 485, 506, 510, 572, 574]}}, "density_of_states": {"bin_width_cm-1": 40, "percent_of_modes": [1, 13, 20, 9, 8, 1, 6, 3, 8, 10, 3, 3, 6, 3, 7, 1, 0]}, "mean_frequency_cm-1": 262, "mean_frequency_by_element_cm-1": {"Sr": 128, "Au": 119, "O": 400}, "debye_temperature_of_the_mean_frequency_K": 502, "widest_gap_cm-1": 22, "branch_groups": [{"branches": 12, "range_cm-1": [0, 205], "kinetic_energy_percent": {"Sr": 49, "Au": 46}}, {"branches": 12, "range_cm-1": [227, 642], "kinetic_energy_percent": {"O": 95}}], "zero_point_energy_meV_per_atom": 48.7, "vibrational_free_energy_meV_per_atom": {"50 K": 48, "100 K": 44, "200 K": 28, "298 K": 4, "600 K": -112, "1000 K": -323}, "vibrational_entropy_J_per_K_mol_atoms": {"50 K": 3.7, "100 K": 10.0, "200 K": 20.4, "298 K": 28.3, "600 K": 44.1, "1000 K": 56.5}, "isochoric_heat_capacity_J_per_K_mol_atoms": {"50 K": 6.4, "100 K": 11.8, "200 K": 18.1, "298 K": 21.1, "600 K": 23.8, "1000 K": 24.5}, "isochoric_specific_heat_at_298_K_J_per_g_K": 0.267, "mean_on_site_force_constant_N_per_m": {"Sr": 99, "Au": 308, "O": 167}, "rms_displacement_along_one_axis_at_298_K_Å": {"Sr": 0.096, "Au": 0.087, "O": 0.097}, "rms_displacement_along_one_axis_at_0_K_Å": {"Sr": 0.042, "Au": 0.033, "O": 0.058}, "rms_displacement_by_axis_at_298_K_Å": {"Sr": {"a": 0.085, "b": 0.113, "c": 0.088}, "Au": {"a": 0.077, "b": 0.081, "c": 0.101}, "O": {"a": 0.091, "b": 0.096, "c": 0.104}}}, "ground_state": {"method": "r²SCAN", "program": "dft", "energy_above_hull_meV_per_atom": 49, "magnetic_order": "none"}, "notes_on_the_results": {"notes": ["The zone's boundary is listed only where a wave doubles the cell. The softest mode there has 84% of its kinetic energy on Au, and moves the atoms mostly along c. Au moves furthest."]}, "run_times": {"this_property": ["r²SCAN single point, 23 runs (8 atoms, 240 k-points): 15 to 22 s each on 4 vCPUs (AMD EPYC), summing to 7.5 min.", "r²SCAN single point, 51 runs (16 atoms, 120 k-points): 12 to 20 s each on 16 vCPUs (AMD EPYC), summing to 13 min.", "r²SCAN DFPT permittivity and Born charges with their ground state (8 atoms, 120 k-points, 360-point k-mesh for the density and further k-points of its own for the field's response): 71 s on 4 vCPUs (Intel Xeon 6975P-C).", "phonopy, phonon spectrum and thermal properties from given force constants (8 atoms): 4 s on 4 vCPUs (AMD EPYC).", "phonopy, phonon density of states from given force constants (8 atoms): 4 s on 4 vCPUs (AMD EPYC).", "phonopy, phonon dispersion from given force constants (8 atoms): 2 s on 4 vCPUs (AMD EPYC).", "Together these used 4.0 vCPU-hours."]}}